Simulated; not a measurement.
{"formula": "AgCd2AlS4", "space_group": "I-42m", "property": "electric field gradients and quadrupole couplings", "method": {"name": "r²SCAN", "program": "dft", "known_error": "In our tests on 74 crystals, 83 quadrupole couplings of various elements lay typically 10% from the measured ones, and within 25% four times in five, though small ones can be far off."}, "notes": ["The gradients are for atoms at rest. Vzz is the tensor's principal value of largest size. A coupling is the size of eQVzz/h, for the isotope's tabulated quadrupole moment Q (Stone, IAEA, INDC(NDS)-0833, 2021).", "The remaining notes are on the crystal's structure and ground state.", "r²SCAN puts Cu's and Ag's filled d levels too high, so such a compound's gap is typically 0.6 to 1.1 eV too narrow, and can close."], "structure": {"cell": {"a": 5.821, "c": 10.988}, "sites": [["Ag", "2a", 0, 0, 0], ["Cd", "4d", 0, 0.5, 0.25], ["Al", "2b", 0, 0, 0.5], ["S", "8i", 0.227, 0.227, 0.3843]], "relaxed_in": "r²SCAN", "starting_structure": "a calculated one, made by putting other elements into a structure from the Materials Project or the Crystallography Open Database and relaxing it with the learned potential PET-OMat"}, "values": {"sites": {"Ag": {"Vzz_1e21_V_per_m2": 6.38, "asymmetry": 0.0}, "Cd": {"Vzz_1e21_V_per_m2": -0.27, "asymmetry": 0.0}, "Al": {"Vzz_1e21_V_per_m2": 0.047, "asymmetry": 0.0, "Vzz_axis": "along c", "isotope": "27Al", "quadrupole_coupling_size_MHz": 0.168, "highest_NQR_line_MHz": 0.05}, "S": {"Vzz_1e21_V_per_m2": -3.31, "asymmetry": 0.6, "isotope": "33S", "quadrupole_coupling_size_MHz": 5.56, "highest_NQR_line_MHz": 2.94}}}, "ground_state": {"method": "r²SCAN", "program": "dft", "energy_above_hull_meV_per_atom": 0, "magnetic_order": "none"}, "notes_on_the_results": {"notes": ["By Löwdin's projections, Al's p orbital along the axis of Vzz holds 0.56 electrons, and the two across it 0.54 each on average. These counts move charge from anions to cations, so they compare only between sites with like neighbours, and to about 0.03 electron. So small an imbalance says little about the gradient."]}, "run_times": {"this_property": ["r²SCAN single point with electric field gradients (8 atoms, 200 k-points): 8 s on 4 vCPUs (AMD EPYC).", "r²SCAN single point (8 atoms, 200 k-points): 12 s on 4 vCPUs (AMD EPYC).", "Together these used 80 vCPU-seconds."]}}